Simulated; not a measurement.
{"material": "amorphous Al₂Zr₂O₇ on monolayer MoTe₂", "family": "amorphous insulators on monolayer channels", "design": {"channel": "MoTe2", "host": "Zr", "guest": "Al", "share": 0.5, "nitrogen": 0}, "what": "one cell of amorphous Al₂Zr₂O₇", "formula": "Al20Zr20O70", "method": "Quenched from the melt with the learned potential PET-MAD, which also gave the vibrations, and relaxed with its cell in r²SCAN (our DFT code). The gap with vibrations is from one snapshot, so its difference from the gap at rest is noisy. A gap is at Γ. It passes over one filled level for every 20 anions, and up to as many empty ones that are spread over fewer than ten atoms. The optical permittivity is from r²SCAN in VASP.", "check_against_measurements": {"summary": "This method failed its check, against 20 barriers for holes by photoemission on MoS₂ and WS₂ of one or more layers. A change of insulator was 1.31 eV off (root mean square), where 0.5 was allowed and predicting no change gives 1.28. The values were 1.0 eV off, and the worst, one each of TiO₂ and ZnO, 2.5 eV. Three changes of channel on silica were 0.95 eV off, against 0.57. Six conduction edges by internal photoemission were from 0.4 eV too low to 1.4 eV too high. These figures are from before hydrogen was tethered to the anions in the melt. The channel's gap, which the barrier for electrons subtracts, is unchecked, as are the density, the permittivity and the bonds.", "properties": {}}, "caveats": ["By our own rule, a cell is partly crystallised if its cations' strongest Bragg peak is over half a perfect crystal's. Glassy ones have 0.15 to 0.4 of it, and some lie between.", "The hybrid's gaps of these glasses can miss those of real films by about 2 eV either way. Silica's is 9.9 eV against a measured 8.9 (Afanas'ev and Stesmans, 2000)."], "quench_ps": 14.1, "partly_crystallised": false, "density_g_cm3": 4.307, "optical_permittivity_zz": 3.628, "gap_ev": {"r2scan": 4.107, "hse06": 5.213, "dielectric_dependent_pbe0": 6.231, "dielectric_dependent_pbe0_with_vibrations": 6.466}, "cations": {"Al": {"anions_around": 4.45, "median_bond_angstrom": 1.806}, "Zr": {"anions_around": 6.75, "median_bond_angstrom": 2.164}}, "largest_force_left_ev_angstrom": 0.043, "structure_from_learned_potential": {"lattice_angstrom": [[11.041, 0.0, 0.0], [0.0, 11.041, 0.0], [0.0, 0.0, 11.041]], "sites_fractional": [["Al", 0.862, 0.4764, 0.4192], ["O", 0.3898, 0.5803, 0.7551], ["O", 0.0517, 0.2258, 0.9147], ["Zr", 0.3527, 0.3393, 0.4485], ["O", 0.1719, 0.4404, 0.0273], ["Zr", 0.8201, 0.8999, 0.119], ["O", 0.7203, 0.0366, 0.7449], ["O", 0.3042, 0.981, 0.4806], ["Zr", 0.8147, 0.4277, 0.1421], ["O", 0.8967, 0.0537, 0.544], ["O", 0.5213, 0.9832, 0.9116], ["O", 0.7814, 0.9855, 0.2898], ["O", 0.1331, 0.0425, 0.6563], ["Zr", 0.1667, 0.2255, 0.7568], ["O", 0.5887, 0.6885, 0.6123], ["Al", 0.9634, 0.1867, 0.0503], ["O", 0.7818, 0.7045, 0.115], ["Zr", 0.6154, 0.1309, 0.5907], ["O", 0.0705, 0.1382, 0.4194], ["O", 0.0142, 0.1386, 0.2012], ["Zr", 0.5819, 0.6888, 0.077], ["O", 0.4724, 0.1812, 0.4468], ["O", 0.3488, 0.31, 0.815], ["Zr", 0.8061, 0.6742, 0.9173], ["O", 0.7053, 0.5289, 0.0076], ["Al", 0.6782, 0.9889, 0.892], ["O", 0.7565, 0.5087, 0.5409], ["Al", 0.7396, 0.4217, 0.678], ["O", 0.4236, 0.803, 0.0729], ["Zr", 0.505, 0.9779, 0.1027], ["O", 0.6297, 0.3635, 0.1244], ["O", 0.9253, 0.5473, 0.0157], ["Zr", 0.5844, 0.5895, 0.422], ["Al", 0.9485, 0.6769, 0.1378], ["Zr", 0.9844, 0.7652, 0.661], ["O", 0.2983, 0.1425, 0.2711], ["Al", 0.5444, 0.6239, 0.751], ["Al", 0.1434, 0.5848, 0.5218], ["O", 0.236, 0.8175, 0.2512], ["O", 0.1706, 0.3382, 0.321], ["O", 0.9899, 0.3514, 0.1192], ["O", 0.6823, 0.276, 0.6529], ["Al", 0.012, 0.9165, 0.932], ["O", 0.152, 0.6781, 0.6504], ["O", 0.2374, 0.4626, 0.518], ["Zr", 0.9883, 0.4052, 0.9024], ["Al", 0.4286, 0.4765, 0.1599], ["O", 0.5487, 0.1634, 0.1847], ["O", 0.0173, 0.2631, 0.6583], ["O", 0.6282, 0.9534, 0.5056], ["Al", 0.0556, 0.0201, 0.5237], ["Al", 0.3976, 0.2234, 0.1555], ["O", 0.491, 0.9617, 0.298], ["Al", 0.1427, 0.1809, 0.2833], ["O", 0.1079, 0.6535, 0.1344], ["O", 0.7586, 0.8595, 0.9315], ["Al", 0.673, 0.8065, 0.5508], ["O", 0.7046, 0.1833, 0.4307], ["O", 0.1409, 0.422, 0.7954], ["O", 0.7252, 0.4557, 0.32], ["O", 0.1542, 0.6615, 0.3864], ["Zr", 0.6127, 0.2961, 0.3209], ["Zr", 0.3114, 0.9905, 0.6589], ["O", 0.6343, 0.853, 0.1674], ["O", 0.968, 0.9138, 0.7713], ["O", 0.9622, 0.8112, 0.2365], ["O", 0.9315, 0.0259, 0.0144], ["O", 0.5194, 0.4171, 0.4611], ["Zr", 0.8699, 0.1427, 0.356], ["Al", 0.0904, 0.8027, 0.3322], ["O", 0.9168, 0.3215, 0.409], ["O", 0.6745, 0.7562, 0.397], ["O", 0.7762, 0.2362, 0.2226], ["O", 0.8553, 0.425, 0.7895], ["O", 0.5424, 0.5832, 0.2222], ["Zr", 0.0753, 0.3302, 0.5106], ["O", 0.816, 0.83, 0.6162], ["Al", 0.641, 0.9082, 0.3382], ["Al", 0.6839, 0.206, 0.077], ["O", 0.695, 0.0454, 0.0473], ["Al", 0.8479, 0.98, 0.675], ["O", 0.5915, 0.2303, 0.9316], ["Al", 0.278, 0.6931, 0.7548], ["O", 0.3729, 0.1021, 0.0499], ["O", 0.8232, 0.2723, 0.0067], ["O", 0.2461, 0.2451, 0.5702], ["O", 0.3368, 0.832, 0.7245], ["Zr", 0.4276, 0.1486, 0.8752], ["O", 0.2317, 0.658, 0.9047], ["O", 0.9171, 0.658, 0.7739], ["Zr", 0.2356, 0.7685, 0.0553], ["O", 0.398, 0.3484, 0.0463], ["O", 0.9334, 0.54, 0.2584], ["O", 0.0014, 0.5136, 0.5093], ["O", 0.2991, 0.5545, 0.2161], ["Zr", 0.114, 0.4773, 0.1917], ["O", 0.4567, 0.5485, 0.0068], ["O", 0.4246, 0.347, 0.2668], ["Al", 0.3018, 0.6812, 0.3186], ["O", 0.4208, 0.66, 0.4171], ["O", 0.2673, 0.0854, 0.8222], ["Al", 0.3918, 0.0554, 0.3772], ["O", 0.6121, 0.694, 0.8812], ["O", 0.053, 0.8658, 0.4781], ["O", 0.4663, 0.0952, 0.6935], ["Zr", 0.2925, 0.4667, 0.8989], ["O", 0.6153, 0.4791, 0.7703], ["O", 0.9521, 0.7835, 0.0012], ["Zr", 0.5789, 0.4124, 0.9432], ["O", 0.163, 0.9017, 0.9734]]}, "structure_after_r2scan": {"lattice_angstrom": [[11.084, -0.066, -0.031], [-0.066, 11.153, 0.043], [-0.031, 0.043, 10.866]], "sites_fractional": [["Al", 0.863, 0.4748, 0.4196], ["O", 0.3893, 0.5803, 0.7529], ["O", 0.0512, 0.2291, 0.9157], ["Zr", 0.3552, 0.3411, 0.4519], ["O", 0.1677, 0.4462, 0.0235], ["Zr", 0.82, 0.8985, 0.1206], ["O", 0.7227, 0.0356, 0.7442], ["O", 0.3015, 0.9845, 0.4781], ["Zr", 0.8136, 0.427, 0.1408], ["O", 0.8979, 0.0502, 0.5424], ["O", 0.5215, 0.9841, 0.9091], ["O", 0.7822, 0.9862, 0.2902], ["O", 0.1332, 0.0432, 0.6574], ["Zr", 0.1662, 0.2238, 0.7575], ["O", 0.5907, 0.686, 0.6117], ["Al", 0.9595, 0.187, 0.048], ["O", 0.7803, 0.7046, 0.1164], ["Zr", 0.6179, 0.1295, 0.5924], ["O", 0.0706, 0.1394, 0.4186], ["O", 0.0123, 0.1411, 0.1994], ["Zr", 0.5817, 0.6904, 0.0774], ["O", 0.4737, 0.1827, 0.4467], ["O", 0.3493, 0.3097, 0.8155], ["Zr", 0.8064, 0.674, 0.9162], ["O", 0.7062, 0.5277, 0.0066], ["Al", 0.6779, 0.9872, 0.8921], ["O", 0.7579, 0.5091, 0.5408], ["Al", 0.7385, 0.4212, 0.6783], ["O", 0.4252, 0.8025, 0.073], ["Zr", 0.5046, 0.9779, 0.1019], ["O", 0.6294, 0.3622, 0.1239], ["O", 0.9245, 0.5496, 0.0158], ["Zr", 0.5843, 0.5896, 0.4219], ["Al", 0.9475, 0.6773, 0.1396], ["Zr", 0.9873, 0.7664, 0.6603], ["O", 0.2972, 0.1443, 0.2693], ["Al", 0.5442, 0.621, 0.7503], ["Al", 0.1431, 0.5816, 0.5251], ["O", 0.2387, 0.8155, 0.252], ["O", 0.17, 0.3375, 0.3172], ["O", 0.988, 0.354, 0.118], ["O", 0.6794, 0.2767, 0.6554], ["Al", 0.0123, 0.9167, 0.9332], ["O", 0.1521, 0.6767, 0.6523], ["O", 0.2381, 0.4632, 0.5143], ["Zr", 0.9911, 0.4083, 0.9013], ["Al", 0.4256, 0.4776, 0.1615], ["O", 0.5476, 0.1652, 0.186], ["O", 0.0177, 0.2586, 0.656], ["O", 0.631, 0.9517, 0.5076], ["Al", 0.056, 0.0206, 0.523], ["Al", 0.3978, 0.2243, 0.1546], ["O", 0.4915, 0.9643, 0.2992], ["Al", 0.1424, 0.1824, 0.2808], ["O", 0.1064, 0.6547, 0.135], ["O", 0.7547, 0.8585, 0.9325], ["Al", 0.6736, 0.8054, 0.5514], ["O", 0.7055, 0.1818, 0.4322], ["O", 0.1421, 0.4203, 0.7901], ["O", 0.727, 0.4534, 0.3188], ["O", 0.1538, 0.6626, 0.3897], ["Zr", 0.6132, 0.2952, 0.322], ["Zr", 0.3091, 0.9907, 0.6586], ["O", 0.6342, 0.854, 0.1687], ["O", 0.9688, 0.9131, 0.771], ["O", 0.9629, 0.8107, 0.2388], ["O", 0.9307, 0.0251, 0.0132], ["O", 0.5212, 0.4185, 0.4651], ["Zr", 0.87, 0.1431, 0.3567], ["Al", 0.0931, 0.803, 0.3334], ["O", 0.9164, 0.3212, 0.4092], ["O", 0.6732, 0.7571, 0.3958], ["O", 0.7748, 0.2359, 0.2228], ["O", 0.8567, 0.4264, 0.7879], ["O", 0.542, 0.5815, 0.2231], ["Zr", 0.0765, 0.33, 0.5091], ["O", 0.8166, 0.827, 0.6174], ["Al", 0.641, 0.9092, 0.3384], ["Al", 0.6827, 0.2055, 0.0763], ["O", 0.6937, 0.0464, 0.0475], ["Al", 0.8478, 0.9761, 0.6744], ["O", 0.5885, 0.2334, 0.9324], ["Al", 0.2801, 0.6935, 0.7542], ["O", 0.3761, 0.1025, 0.0489], ["O", 0.8213, 0.2704, 0.0052], ["O", 0.2466, 0.2464, 0.5716], ["O", 0.3357, 0.8328, 0.7245], ["Zr", 0.4292, 0.1488, 0.8714], ["O", 0.2353, 0.6566, 0.9055], ["O", 0.9222, 0.6587, 0.7758], ["Zr", 0.2364, 0.7675, 0.0554], ["O", 0.3918, 0.351, 0.0481], ["O", 0.9334, 0.5403, 0.2599], ["O", 0.0026, 0.5097, 0.5105], ["O", 0.2977, 0.5558, 0.2162], ["Zr", 0.1113, 0.4785, 0.1915], ["O", 0.4575, 0.5478, 0.0064], ["O", 0.4259, 0.3477, 0.2683], ["Al", 0.3011, 0.6796, 0.3213], ["O", 0.4215, 0.6586, 0.4191], ["O", 0.2676, 0.086, 0.8236], ["Al", 0.3925, 0.0586, 0.3762], ["O", 0.6117, 0.6917, 0.8808], ["O", 0.0556, 0.867, 0.48], ["O", 0.4652, 0.0937, 0.6904], ["Zr", 0.2929, 0.4653, 0.8971], ["O", 0.6142, 0.4785, 0.7689], ["O", 0.9493, 0.7846, 0.0011], ["Zr", 0.5774, 0.4135, 0.9446], ["O", 0.1625, 0.8995, 0.9741]]}, "run_times": ["r²SCAN and HSE06 on the channel in our DFT code, 2 runs (3 to 12 atoms): 17 to 235 s each on 16 vCPUs (AMD EPYC, Intel Xeon).", "melt, quench and vibrations of the glass with PET-MAD, 6 runs (110 atoms): 1,083 to 4,447 s each on 4 vCPUs (AMD EPYC, Intel Xeon).", "r²SCAN relaxation of the glass in our DFT code, 6 runs (110 atoms): 102 to 348 s each on 16 vCPUs (AMD EPYC, Intel Xeon).", "levels of the glass in our DFT code, once with HSE06 and twice with dielectric-dependent PBE0, 6 runs (110 atoms): 188 to 1,112 s each on 16 vCPUs (AMD EPYC, Intel Xeon).", "melt and quench of the film with PET-MAD, 16 runs (166 atoms): 1,392 to 5,990 s each on 4 vCPUs (AMD EPYC, Intel Xeon).", "relaxation of the sheet on the film with PET-MAD and D3, 16 runs (202 atoms): 452 to 1,607 s each on 4 vCPUs (AMD EPYC).", "r²SCAN+rVV10 relaxation of the stack in our DFT code, 16 runs (202 atoms): 108 to 509 s each on 16 vCPUs (AMD EPYC, Intel Xeon)."]}